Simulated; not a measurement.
{"formula": "TiNbRu2", "space_group": "Fm-3m", "property": "Bader charges", "method": {"name": "r²SCAN, with Bader's analysis of the density", "program": "our DFT code", "known_error": "In our tests on over 100 crystals, our DFT code's and VASP's mean charges of an element differed by 0.01 e in the median, and by about 0.3 e at most, in perchlorates, where our DFT code's match a calculation with all the electrons."}, "notes": ["A Bader charge is not an oxidation state: in a salt it's usually smaller, and in an alloy it also counts how the atoms share the space.", "Our own script averages the atoms' charges, and gives any maximum of the density on a bond between two like atoms of a non-metal or metalloid to those atoms.", "Electrons between the atoms, as in an electride, count as an atom's unless the density has a maximum there."], "values": {"mean_charges_e": {"Ti": 1.44, "Nb": 1.14, "Ru": -1.29}, "mean_basin_volumes_Å3": {"Ti": 9.3, "Nb": 13.2, "Ru": 19.0}}, "structure": {"cell": {"a": 6.229}, "sites": [["Ti", "4a", 0, 0, 0], ["Nb", "4b", 0.5, 0.5, 0.5], ["Ru", "8c", 0.25, 0.25, 0.25]], "relaxed_in": "r²SCAN", "starting_structure": "a calculated one from the Materials Project"}, "ground_state": {"method": "r²SCAN", "program": "our DFT code", "energy_above_hull_meV_per_atom": 43, "magnetic_order": "none"}, "run_times": {"this_property": ["Our DFT code, r²SCAN single point with Bader charges (4 atoms, 15×15×15 k-mesh): 17 s on 4 vCPUs (Intel Xeon)."]}}